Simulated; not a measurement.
{"formula": "Co3PdAl4", "space_group": "P4/mmm", "property": "plasma frequency and Fermi velocity", "method": {"name": "r²SCAN", "program": "The DFT code and BoltzTraP2 26.3.1", "known_error": "In our tests on 28 metals, its plasma frequencies missed the measured ones by 13% in the median and were mostly too high, most of all in the magnets Fe and FeSn, at 1.7 and 2.6 times the measured."}, "notes": ["BoltzTraP2 interpolated the bands from 8959 irreducible k-points. The sums over the Fermi surface are at 300 K, without spin–orbit coupling, averaged over magnetic domains. The plasma frequency is Drude's, unscreened. All electrons are taken to have one mean free path λ, which isn't calculated. Correlations that make electrons heavier are left out.", "These are the figures of the magnetic order that is given, and can change much with that order.", "The remaining notes are on the crystal's structure and ground state.", "r²SCAN puts the magnetic metals Cr, Fe and Co too low in energy beside many of their compounds, so one that has been made can seem unstable, most of all where that element is among its competing phases.", "r²SCAN can give a metal moments that are too large, or that the real one lacks, and can choose the wrong order."], "caution": "The crystal's structure or ground state is in some doubt; see the notes after the results.", "structure": {"cell": {"a": 2.878, "c": 11.741}, "sites": [["Co", "1a", 0, 0, 0], ["Co", "2g", 0, 0, 0.2423], ["Pd", "1b", 0, 0, 0.5], ["Al", "2h", 0.5, 0.5, 0.1196], ["Al", "2h", 0.5, 0.5, 0.3577]], "relaxed_in": "r²SCAN", "starting_structure": "a calculated one from the Alexandria database"}, "values": {"plasma_frequency_eV": 4.15, "rms_fermi_velocity_1e5_m_per_s": 5.24, "resistivity_times_mean_free_path_1e-16_ohm_m2": 16.4, "lowest_plasma_frequency_eV": 3.84, "highest_plasma_frequency_eV": 4.29, "resistivity_times_mean_free_path_along_best_axis_1e-16_ohm_m2": 15.1, "resistivity_times_mean_free_path_along_worst_axis_1e-16_ohm_m2": 20.1}, "ground_state": {"method": "r²SCAN", "program": "dft", "energy_above_hull_meV_per_atom": 21, "magnetic_order": "antiferromagnetic"}, "notes_on_the_results": {"notes": ["The plasma frequency is 4.29 eV in the ab plane and 3.84 along c, with a root mean square of 4.15. On their own k-mesh, these sums have 0.29 states per eV and atom at the Fermi level.", "The resistivity times λ is 15.1 × 10⁻¹⁶ Ω m² in the ab plane and 20.1 along c, with a harmonic mean of 16.4.", "The remaining notes are on the crystal's structure and ground state.", "In its magnetic order, a distortion strains the crystal by up to 1.3%, which is averaged out in the structure that is given."]}, "run_times": {"this_property": ["r²SCAN single point with band energies, 38 runs (16 atoms, 512 k-points, spin-polarised): from 23 s (bands at 471 k-points) to 55 s (bands at 320 k-points) on 16 vCPUs (AMD EPYC), summing to 24 min.", "BoltzTraP2, band interpolation and Boltzmann transport, 4 runs (16 atoms): from 6 s (14 bands, 78 irreducible k-points) to 15 s (16 bands, 1,232 irreducible k-points) on 4 vCPUs (AMD EPYC), summing to 37 s.", "BoltzTraP2, band interpolation and Boltzmann transport, 2 runs (16 atoms, 16 bands): 51 s (3,240 irreducible k-points) and 5.4 min (8,959 irreducible k-points) on 32 vCPUs (AMD EPYC).", "Together these used 9.9 vCPU-hours."]}}